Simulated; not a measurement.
{"formula": "Sc3Au2Al", "space_group": "P4/mmm", "property": "optical response and colour of a metal", "method": {"name": "r²SCAN", "program": "dft", "known_error": "In our tests on 21 metals, its reflectance near 633 nm missed the measured one by 4 percentage points in the median, but by 19 to 28 in copper, TiN and AuAl₂, and in an earlier test by 38 in VN."}, "notes": ["The spectrum is that of independent particles, without local fields or spin–orbit coupling. The free electrons' damping isn't calculated, but taken as 0.1 eV. The transitions between bands are smeared by 0.1 eV, and their lifetimes, which would smooth peaks and dips, are left out.", "A reflectance is a flat surface's at normal incidence, and the colour is that of its mirror reflection in daylight. They and ε are means over polarisations. The film is free-standing and has that mean ε, and the sunlight is AM1.5G. The sphere is far smaller than the wavelength, and a value for a range is a mean over photon energy.", "r²SCAN puts the filled d bands of Au too high, so any transitions from them begin too low, in a true metal by some tenths of an eV.", "The lowest plasmon is taken as the first energy at which ε₁ rises through zero with an ε₂ under 2, or under 5 if that zero is sharp. The strongest peak of energy loss can lie far higher. Over 8 eV ε₁ often grazes zero, so the plasmon can be many eV wide, and another zero could have counted. Its energy hasn't been tested against measurement."], "values": {"unscreened_plasma_energy_of_free_electrons_eV": 4.07, "least_unscreened_plasma_energy_over_polarisations_eV": 2.97, "polarisation_of_plasmon_and_onset": "across c", "lowest_plasmon_eV": 12.61, "interband_onset_eV": null, "reflectance_percent": {"450 nm": 43, "550 nm": 49, "633 nm": 55, "650 nm": 55}, "permittivity_at_633_nm": {"ε1": -3.5, "ε2": 16}, "interband_ε2": {"0.5 eV": 50, "0.75 eV": 34, "1 eV": 26, "1.25 eV": 22, "1.5 eV": 20, "2 eV": 15, "3 eV": 9.1, "5 eV": 7.2}, "plasmonic_quality_−ε1/ε2_at_633_nm": 0.22, "colour_CIELAB": {"L*": 76, "a*": 3, "b*": 7, "C*": 8}, "sunlight_absorbed_by_an_opaque_piece_percent": 44, "daylight_through_a_10_nm_film_percent": 33, "width_of_hyperbolic_range_eV": 0.0, "absorption_of_a_small_sphere_in_water_um2_per_um3": {"400 to 700 nm": 21, "700 to 1350 nm": 6.8}, "mean_interband_ε2_from_800_to_2500_nm": 28}, "structure": {"cell": {"a": 3.382, "c": 10.178}, "sites": [["Sc", "1a", 0, 0, 0], ["Sc", "2g", 0, 0, 0.3314], ["Au", "2h", 0.5, 0.5, 0.1766], ["Al", "1d", 0.5, 0.5, 0.5]], "relaxed_in": "r²SCAN", "starting_structure": "a calculated one from the Alexandria database"}, "ground_state": {"method": "r²SCAN", "program": "dft", "energy_above_hull_meV_per_atom": 39, "magnetic_order": "none"}, "notes_on_the_results": {"notes": ["The free electrons' plasma energy is 4.07 eV (4.5 across c and 3.0 along c). The plasmon is given for light polarised across c, where the crystal conducts best. That polarisation's ε₁ first rises through zero at 3.23 eV, but with an ε₂ of 8.2 that is too damped to count as a plasmon. The lowest zero that is sharp, or has little loss, is the plasmon at 12.61 eV.", "Up to 8 eV, the mean ε₂ of the transitions between bands has a local peak of 12 at 5.8 eV. For light polarised across c, the ε₂ of the transitions between bands is already over 1 at 0.3 eV, the lowest energy that is looked at, so no onset is given. A clear window, in which it stays under 1 just above the plasmon, is looked for only where the plasmon lies under 5 eV.", "At 633 nm, depending on the polarisation, it reflects 54% across c and 57% along c, a contrast of 2 points by the unrounded values.", "Between 0.5 and 5 eV, a small sphere of it in water absorbs with its most prominent peak at 4.80 eV, where its cross-section for each volume is 49 μm² per μm³ and ε is 0.87 + 6.8i for the polarisation that absorbs most. The sphere's plasmon needs ε₁ near −3.5 and a small ε₂.", "From 2.61 eV to 3.22 eV, ε₁ is negative for one polarisation and positive for another, and that is the widest of several such stretches. But to count as hyperbolic it has to be larger in size than ε₂ in both, and no such range is 0.05 eV wide. Within that stretch it comes nearest at 3.00 eV, where ε is −1.1 + 9.5i across c and 2.4 + 8.4i along c."]}, "run_times": {"this_property": ["r²SCAN single point with independent-particle optics (6 atoms, 486 k-points, 89 bands, k·p interpolation between the k-points): 47 s on 4 vCPUs (AMD EPYC)."]}}